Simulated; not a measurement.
{"formula": "Ba2Au3InAl4", "space_group": "P-4m2", "property": "plasma frequency and Fermi velocity", "method": {"name": "r²SCAN", "program": "The DFT code and BoltzTraP2 26.3.1", "known_error": "In our tests on 28 metals, its plasma frequencies missed the measured ones by 13% in the median and were mostly too high, most of all in the magnets Fe and FeSn, at 1.7 and 2.6 times the measured."}, "notes": ["BoltzTraP2 interpolated the bands from 1440 irreducible k-points. The sums over the Fermi surface are at 300 K, without spin–orbit coupling. The plasma frequency is Drude's, unscreened. All electrons are taken to have one mean free path λ, which isn't calculated. Correlations that make electrons heavier are left out."], "structure": {"cell": {"a": 4.609, "c": 11.003}, "sites": [["Ba", "2g", 0, 0.5, 0.2539], ["Au", "1a", 0, 0, 0], ["Au", "2g", 0, 0.5, 0.6188], ["In", "1b", 0.5, 0.5, 0], ["Al", "1c", 0.5, 0.5, 0.5], ["Al", "1d", 0, 0, 0.5], ["Al", "2g", 0, 0.5, 0.8588]], "relaxed_in": "r²SCAN", "starting_structure": "a calculated one from the Alexandria database"}, "values": {"plasma_frequency_eV": 4.2, "rms_fermi_velocity_1e5_m_per_s": 5.61, "resistivity_times_mean_free_path_1e-16_ohm_m2": 16.6, "lowest_plasma_frequency_eV": 2.54, "highest_plasma_frequency_eV": 4.82, "resistivity_times_mean_free_path_along_best_axis_1e-16_ohm_m2": 12.7, "resistivity_times_mean_free_path_along_worst_axis_1e-16_ohm_m2": 43.6}, "ground_state": {"method": "r²SCAN", "program": "dft", "energy_above_hull_meV_per_atom": 54, "magnetic_order": "none"}, "notes_on_the_results": {"notes": ["The plasma frequency is 4.82 eV in the ab plane and 2.54 along c, with a root mean square of 4.20. On their own k-mesh, these sums have 0.50 states per eV and atom at the Fermi level.", "The resistivity times λ is 12.7 × 10⁻¹⁶ Ω m² in the ab plane and 43.6 along c, with a harmonic mean of 16.6."]}, "run_times": {"this_property": ["r²SCAN single point with band energies (10 atoms, 196 k-points, bands at 40 k-points): 34 s on 4 vCPUs (Intel Xeon).", "r²SCAN single point with band energies, 8 runs (10 atoms, 196 k-points): from 15 s (bands at 98 k-points) to 65 s (bands at 1,440 k-points) on 16 vCPUs (AMD EPYC), summing to 3.5 min.", "BoltzTraP2, band interpolation and Boltzmann transport, 5 runs (10 atoms, 6 bands): from 3 s (40 irreducible k-points) to 17 s (1,440 irreducible k-points) on 4 vCPUs (AMD EPYC), summing to 38 s.", "Together these used 61 vCPU-minutes."]}}